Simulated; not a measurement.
{"material": "amorphous SiO₂/largely crystalline HfO₂ with an oxide layer of 50% Li and 50% P", "family": "dipole layers between amorphous silica and largely crystalline hafnia", "design": {"dopant": "Li", "codopant": "P", "share": 50}, "added_cations_1e14_per_cm2": {"Li": 3.63, "P": 3.63}, "method": "Learned potentials made this structure. NEP89 quenched the two films, and PET-MAD relaxed them, and then, with every mass set to 25 u, melted the middle of the stack at 5000 K, held it at 3200 K for 4.5 ps, cooled it to 1400 K in 9 ps and then to 100 K, and relaxed it. r²SCAN at 500 eV (PAW, Γ point, dipole correction) then relaxed it for up to 12 steps, towards 0.12 eV/Å. Atoms tagged 0 stayed where the potentials put them, and those tagged 2 moved as one body. The undoped stacks' and crystalline oxides' values were calculated beforehand in the DFT code, with the same PAW files. A threshold shift is the vacuum step of a blank, which is the same stack with a layer of HfO₂, less this stack's. In trials with P alone, no chain of bonds joined the silica to the hafnia in 3 of 16 cells. The shift of such a cell is that of two separate faces with the oxide between them, and not of a bonded gate stack.", "check_against_measurements": "This method missed its check: for six elements, differences between mean shifts were 0.32 V off, where 0.25 was allowed and predicting no change gives 0.44. That supports a large change's direction, and not its size. The other quantities are unchecked. No measured shift was compared for Li. No measured shift was compared for P.", "limits": "There is no silicon channel, gate metal or fixed charge, and the layer was put at the interface by hand. The potentials have no explicit long-range electrostatics. PET-MAD's energies favour large dipoles more than r²SCAN's do, so it probably exaggerates differences between layers. The slab's free faces can set its gap. The melt's height is fixed by an assumed volume for each oxide, which the added thickness mostly repeats.", "note": "This is one small glass. Its step scatters from glass to glass by 0.6 to 1.2 V, depending on the layer, so only the mean of many is a prediction. A state's shares are as the DFT code divides it among the atoms, and another division would give other shares.", "zero_of_the_shifts": "The blank only adds HfO₂ to HfO₂, which should shift nothing, yet its vacuum step lies 0.26 ± 0.05 V from that of the stack with no layer, for an unknown cause. So the zero of these shifts is unsure by about that much, and those from the blank were mostly more negative than the measured ones.", "threshold_shift_of_all_cells_V": {"mean": -0.717, "standard_error": 0.1, "cells": 127, "mean_from_the_stack_with_no_layer": -0.445}, "r2SCAN": {"vacuum_step_hafnia_less_silica_eV": -2.382, "slab_gap_eV": 2.699, "highest_filled_state_shares": {"Si": 0.05, "O": 0.93, "Hf": 0.0, "P": 0.0, "Li": 0.02}, "lowest_empty_state_shares": {"Si": 0.0, "O": 0.39, "Hf": 0.61, "P": 0.0, "Li": 0.0}, "threshold_shift_V": 0.688, "largest_force_left_eV_per_angstrom": 0.096, "dopants": {"Li": {"effective_coordination_number": 2.94, "oxygen_bond_angstrom": 1.961, "share_of_its_oxygens_on_Si": 0.64, "share_of_its_oxygens_on_Hf": 0.36}, "P": {"effective_coordination_number": 3.91, "oxygen_bond_angstrom": 1.537, "share_of_its_oxygens_on_Si": 0.2, "share_of_its_oxygens_on_Hf": 0.67}}, "Si_O_Si_bridges": 43, "oxygens_on_one_Si": 10, "O_O_bonds": 0}, "structure_from_the_learned_potentials": {"cell_angstrom": [10.5, 10.5, 29.0], "elements": "Si O O O O O Si O O O O O Si Si O Si O O O Si O O O Si O Si Si Si O O Si Si O Si Si Si O O O Si Si O Si O O Si O O O O O Si O Si O O O O Si O Si O Si O O O O O O O O O O O O O O O Hf Hf O O O O O Hf Hf Hf Hf O O O O O O O Hf O Hf Hf O Hf O Hf Hf O O O O O Hf O O O O O O Hf O O O Hf O O Hf Hf O Hf O O Hf O Hf Hf O Hf O O O O O O Hf Hf O O O O P Li P O O O O Li Li Li P O O O O P", "tags": "11011111001111111000010010000111011000100000100000101010101000101110011111122212122121211121221121222221222111211212211212111112221221221112221111111111111111111111", "positions_angstrom": [[1.967, 2.802, 13.04], [1.334, 5.88, 13.437], [5.498, 1.942, 7.867], [5.877, 7.095, 11.715], [4.235, 8.889, 16.137], [3.387, 7.888, 10.208], [2.475, 6.739, 9.529], [1.187, 10.279, 18.578], [8.62, 5.064, 6.767], [3.021, 6.167, 8.073], [3.085, 1.927, 12.347], [10.321, 6.061, 11.226], [6.845, 8.185, 11.004], [6.448, 0.152, 13.016], [1.443, 8.791, 11.894], [5.12, 7.021, 13.116], [8.32, 7.502, 11.092], [2.45, 4.68, 5.864], [6.457, 4.384, 8.096], [3.416, 8.642, 6.328], [3.221, 0.674, 7.507], [8.415, 5.85, 9.213], [1.993, 8.897, 7.124], [6.089, 3.212, 7.044], [0.191, 4.074, 15.16], [8.752, 9.887, 7.389], [2.376, 6.126, 6.558], [6.188, 8.374, 7.879], [5.011, 3.895, 6.041], [3.986, 1.52, 9.975], [1.596, 4.979, 14.794], [4.134, 1.043, 11.51], [9.232, 0.253, 6.09], [8.7, 5.866, 10.821], [1.118, 5.359, 11.876], [0.744, 7.982, 7.65], [3.233, 3.182, 7.859], [9.786, 8.64, 7.561], [1.034, 7.499, 9.186], [7.53, 5.58, 7.883], [8.826, 3.444, 6.668], [0.48, 1.343, 7.707], [0.002, 1.269, 6.147], [3.533, 9.895, 5.298], [2.262, 5.668, 10.742], [3.462, 3.5, 6.26], [7.404, 2.807, 6.197], [4.726, 8.61, 7.261], [8.807, 0.345, 8.708], [3.287, 2.171, 5.353], [3.646, 7.601, 12.856], [3.953, 1.818, 8.408], [0.946, 1.83, 13.881], [2.821, 0.724, 5.9], [2.604, 3.794, 14.194], [9.991, 2.781, 5.74], [5.612, 1.264, 12.173], [9.069, 2.975, 8.21], [2.992, 8.573, 11.664], [6.768, 6.92, 7.461], [9.789, 1.638, 8.767], [0.836, 6.633, 6.72], [0.548, 2.418, 15.382], [7.237, 9.408, 7.215], [3.82, 9.977, 11.676], [10.179, 1.866, 10.275], [1.096, 3.734, 12.032], [3.229, 7.18, 5.647], [1.272, 0.677, 5.386], [8.202, 4.611, 11.585], [7.79, 0.532, 13.803], [6.305, 8.511, 9.511], [3.473, 5.446, 20.05], [8.726, 5.31, 20.097], [6.088, 8.8, 19.123], [9.94, 5.358, 23.653], [1.882, 5.364, 23.692], [7.451, 3.616, 21.884], [8.456, 0.244, 15.659], [0.734, 0.108, 23.273], [1.735, 2.167, 16.419], [9.977, 3.607, 21.696], [1.884, 8.857, 23.692], [6.28, 3.628, 15.097], [4.684, 5.37, 23.634], [9.92, 0.374, 19.49], [3.315, 8.862, 22.158], [2.317, 1.667, 18.279], [2.118, 5.53, 18.372], [10.393, 4.766, 17.84], [4.686, 1.869, 23.636], [9.06, 8.788, 19.852], [9.976, 7.11, 21.696], [4.725, 7.114, 21.676], [1.109, 7.419, 18.542], [8.832, 1.985, 20.099], [8.568, 5.365, 22.18], [2.168, 5.463, 16.2], [8.567, 1.865, 22.18], [0.735, 7.11, 23.275], [7.453, 7.117, 21.885], [5.976, 0.118, 23.268], [4.684, 8.867, 23.632], [4.858, 6.966, 19.577], [0.736, 3.609, 23.275], [2.196, 0.11, 21.875], [4.724, 3.613, 21.68], [3.568, 7.026, 18.045], [6.774, 9.255, 16.171], [5.472, 3.183, 17.4], [5.977, 3.616, 23.267], [8.462, 0.162, 18.101], [3.551, 8.872, 19.953], [7.124, 5.367, 23.697], [3.452, 1.756, 20.038], [2.199, 3.613, 21.878], [9.94, 8.866, 23.652], [9.929, 3.724, 19.628], [5.785, 7.856, 14.378], [1.886, 1.859, 23.692], [5.905, 5.32, 19.33], [5.977, 7.117, 23.265], [5.94, 1.825, 19.596], [7.478, 5.798, 15.215], [2.588, 8.85, 17.878], [9.105, 5.493, 16.496], [3.71, 0.169, 17.967], [3.316, 1.862, 22.16], [7.127, 1.869, 23.702], [7.449, 0.119, 21.886], [4.902, 3.58, 19.458], [7.124, 8.868, 23.698], [3.315, 5.364, 22.16], [4.918, 0.168, 19.608], [2.196, 7.112, 21.873], [8.567, 8.868, 22.179], [8.617, 6.88, 17.918], [3.112, 3.658, 18.256], [7.919, 3.811, 17.017], [4.724, 0.115, 21.679], [9.944, 1.859, 23.649], [9.975, 0.106, 21.693], [10.009, 6.82, 19.597], [7.826, 8.779, 18.131], [6.808, 9.483, 11.964], [10.179, 6.965, 15.512], [1.396, 8.724, 16.139], [5.412, 5.495, 13.677], [6.699, 3.006, 16.537], [0.021, 8.037, 10.915], [5.458, 9.062, 15.322], [0.638, 2.127, 19.241], [5.112, 5.59, 16.167], [10.103, 9.374, 14.452], [5.391, 10.228, 14.275], [9.196, 3.056, 11.236], [3.821, 4.137, 16.409], [0.67, 10.039, 13.039], [6.058, 5.231, 15.091], [6.991, 1.556, 16.265], [9.41, 9.044, 16.647], [0.848, 5.242, 20.004], [9.729, 1.671, 15.855], [10.475, 8.48, 15.644]]}, "structure_after_r2SCAN": {"cell_angstrom": [10.5, 10.5, 29.0], "elements": "Si O O O O O Si O O O O O Si Si O Si O O O Si O O O Si O Si Si Si O O Si Si O Si Si Si O O O Si Si O Si O O Si O O O O O Si O Si O O O O Si O Si O Si O O O O O O O O O O O O O O O Hf Hf O O O O O Hf Hf Hf Hf O O O O O O O Hf O Hf Hf O Hf O Hf Hf O O O O O Hf O O O O O O Hf O O O Hf O O Hf Hf O Hf O O Hf O Hf Hf O Hf O O O O O O Hf Hf O O O O P Li P O O O O Li Li Li P O O O O P", "tags": "11011111001111111000010010000111011000100000100000101010101000101110011111122212122121211121221121222221222111211212211212111112221221221112221111111111111111111111", "positions_angstrom": [[1.746, 2.806, 12.857], [1.212, 5.93, 13.278], [5.498, 1.942, 7.867], [5.722, 7.102, 11.575], [4.005, 8.876, 15.897], [3.315, 7.971, 10.137], [2.46, 6.773, 9.487], [0.823, 10.283, 18.288], [8.62, 5.064, 6.767], [3.021, 6.167, 8.073], [2.894, 1.893, 12.293], [10.261, 6.121, 11.093], [6.752, 8.196, 10.974], [6.292, 0.204, 12.898], [1.288, 8.911, 11.755], [4.897, 7.03, 12.93], [8.217, 7.51, 11.117], [2.45, 4.68, 5.864], [6.457, 4.384, 8.096], [3.416, 8.642, 6.328], [3.221, 0.674, 7.507], [8.378, 5.861, 9.22], [1.993, 8.897, 7.124], [6.089, 3.212, 7.044], [-0.074, 4.13, 14.903], [8.752, 9.887, 7.389], [2.376, 6.126, 6.558], [6.188, 8.374, 7.879], [5.011, 3.895, 6.041], [3.896, 1.568, 9.963], [1.373, 4.984, 14.589], [4.0, 1.073, 11.473], [9.232, 0.253, 6.09], [8.633, 5.892, 10.822], [1.041, 5.402, 11.729], [0.744, 7.982, 7.65], [3.233, 3.182, 7.859], [9.786, 8.64, 7.561], [1.005, 7.493, 9.172], [7.53, 5.58, 7.883], [8.826, 3.444, 6.668], [0.48, 1.343, 7.707], [0.002, 1.269, 6.147], [3.533, 9.895, 5.298], [2.254, 5.701, 10.69], [3.462, 3.5, 6.26], [7.404, 2.807, 6.197], [4.726, 8.61, 7.261], [8.807, 0.345, 8.708], [3.287, 2.171, 5.353], [3.433, 7.635, 12.731], [3.953, 1.818, 8.408], [0.622, 1.881, 13.617], [2.821, 0.724, 5.9], [2.363, 3.773, 14.042], [9.991, 2.781, 5.74], [5.474, 1.341, 12.094], [9.069, 2.975, 8.21], [2.834, 8.657, 11.562], [6.768, 6.92, 7.461], [9.789, 1.638, 8.767], [0.836, 6.633, 6.72], [0.242, 2.47, 15.114], [7.237, 9.408, 7.215], [3.726, 10.007, 11.63], [10.162, 1.851, 10.283], [0.973, 3.783, 11.834], [3.229, 7.18, 5.647], [1.272, 0.677, 5.386], [8.174, 4.642, 11.616], [7.61, 0.638, 13.671], [6.271, 8.555, 9.486], [3.082, 5.443, 19.745], [8.312, 5.302, 19.761], [5.72, 8.774, 18.834], [9.503, 5.34, 23.321], [1.446, 5.346, 23.36], [7.014, 3.598, 21.552], [8.233, 0.28, 15.513], [0.298, 0.091, 22.941], [1.439, 2.17, 16.117], [9.541, 3.59, 21.364], [1.447, 8.84, 23.36], [6.004, 3.622, 14.852], [4.248, 5.352, 23.302], [9.556, 0.376, 19.183], [2.879, 8.845, 21.826], [1.94, 1.655, 17.974], [1.748, 5.517, 18.11], [10.064, 4.839, 17.555], [4.249, 1.851, 23.304], [8.682, 8.772, 19.554], [9.54, 7.092, 21.364], [4.289, 7.097, 21.344], [0.754, 7.412, 18.274], [8.428, 1.969, 19.771], [8.131, 5.348, 21.848], [1.906, 5.472, 15.994], [8.131, 1.848, 21.848], [0.299, 7.093, 22.943], [7.016, 7.1, 21.553], [5.539, 0.1, 22.936], [4.248, 8.849, 23.3], [4.498, 6.956, 19.265], [0.3, 3.592, 22.943], [1.76, 0.092, 21.542], [4.288, 3.595, 21.347], [3.213, 7.015, 17.751], [6.541, 9.243, 15.952], [5.188, 3.225, 17.151], [5.541, 3.599, 22.935], [8.108, 0.15, 17.798], [3.152, 8.866, 19.642], [6.688, 5.35, 23.365], [3.05, 1.738, 19.728], [1.763, 3.595, 21.545], [9.504, 8.848, 23.32], [9.494, 3.715, 19.284], [5.605, 7.854, 14.17], [1.45, 1.841, 23.36], [5.526, 5.306, 19.085], [5.541, 7.1, 22.932], [5.544, 1.8, 19.318], [7.235, 5.767, 14.856], [2.239, 8.835, 17.606], [8.825, 5.528, 16.142], [3.339, 0.164, 17.658], [2.88, 1.844, 21.828], [6.691, 1.851, 23.37], [7.012, 0.101, 21.554], [4.522, 3.563, 19.164], [6.688, 8.851, 23.366], [2.879, 5.347, 21.828], [4.539, 0.146, 19.288], [1.76, 7.095, 21.541], [8.13, 8.85, 21.846], [8.264, 6.879, 17.57], [2.773, 3.644, 17.962], [7.645, 3.839, 16.772], [4.287, 0.098, 21.347], [9.508, 1.842, 23.316], [9.539, 0.088, 21.361], [9.634, 6.789, 19.273], [7.477, 8.749, 17.847], [6.681, 9.505, 11.904], [9.88, 7.022, 15.19], [1.132, 8.722, 15.839], [5.1, 5.478, 13.451], [6.422, 3.026, 16.302], [-0.087, 8.079, 10.787], [5.23, 9.054, 15.099], [0.217, 2.138, 18.859], [4.921, 5.624, 15.941], [9.812, 9.47, 14.232], [5.196, 10.248, 14.101], [9.126, 3.07, 11.181], [3.578, 4.199, 16.177], [0.348, 10.218, 12.752], [5.805, 5.219, 14.83], [6.705, 1.573, 16.065], [9.193, 9.055, 16.452], [0.439, 5.211, 19.733], [9.429, 1.776, 15.663], [10.195, 8.524, 15.376]]}, "run_times": ["melt and quench of 2 cells with the learned potential PET-MAD, 64 runs (164 atoms): 2,331 to 5,961 s each on 4 vCPUs (AMD EPYC, Intel Xeon).", "r²SCAN relaxation, 128 runs (164 atoms): 110 to 1,378 s each on 16 vCPUs (AMD EPYC, Intel Xeon).", "HSE06 single point, 4 runs (164 atoms): 411 to 694 s each on 16 vCPUs (AMD EPYC, Intel Xeon)."]}